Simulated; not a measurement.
{"formula": "Ba5Re3O15F", "space_group": "P6_3cm", "property": "band gap", "method": {"name": "HSE06, without phonons or spin–orbit coupling, but for the values that name the coupling", "program": "dft"}, "notes": ["The change that spin–orbit coupling makes to the gap is from HSE06 made self-consistent with it."], "values": {"band_gap_eV": 4.07, "gap_type": "indirect", "valence_top_at": "K", "conduction_bottom_at": "Γ", "least_direct_gap_eV": 4.13, "least_direct_gap_at": "K", "band_gap_with_spin_orbit_eV": 4.04, "least_direct_gap_with_spin_orbit_eV": 4.1}, "structure": {"cell": {"a": 10.823, "c": 7.925}, "sites": [["Ba", "4b", "1/3", "2/3", 0], ["Ba", "6c", 0.255, 0, 0.2382], ["Re", "6c", 0.389, 0, 0.7946], ["O", "6c", 0.2899, 0, 0.6212], ["O", "12d", 0.132, 0.5558, 0.2544], ["O", "12d", 0.1324, 0.3867, 0.9355], ["F", "2a", 0, 0, 0.261]], "relaxed_in": "r²SCAN", "starting_structure": "a calculated one from the Open Quantum Materials Database"}, "ground_state": {"method": "r²SCAN", "program": "dft", "energy_above_hull_meV_per_atom": 0, "band_gap_eV": 3.01, "band_gap_with_spin_orbit_eV": 2.98, "magnetic_order": "none"}, "notes_on_the_results": {"on_the_method": {"known_error": "In our tests on 35 oxides of early transition metals to which it gave over 4 eV, HSE06's gap was always wider than the measured one, mostly an edge of absorption, by 1.0 eV on average."}}, "run_times": {"this_property": ["HSE06 single point with band energies, 2 runs (48 atoms, 12 k-points): 42 s (bands at 1 k-point) and 74 s (bands at 4 k-points) on 32 vCPUs (AMD EPYC).", "HSE06+SOC single point with band energies (48 atoms, 12 k-points, bands at 1 k-point): 5.9 min on 32 vCPUs (AMD EPYC).", "Together these used 4.2 vCPU-hours."]}}